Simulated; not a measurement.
{"formula": "GeSi", "crystal": "ordered SiGe", "space_group": "F-43m", "property": "how much a point defect lowers the lattice thermal conductivity", "of": {"defect": "La on Si's site", "site": "4c (0.25, 0.25, 0.25)", "charge": 1, "unpaired_electrons": 0, "masses_amu": {"La": 138.9, "Si": 28.1}, "1e20_per_cm3_as_percent_of_the_atoms": 0.21}, "method": {"programs": "VASP 6.6.1, with our own scripts for the relaxations and force constants", "steps": ["The defect's spin and starting structure were taken from a separate search of ours in VASP, among several structures. By that search's energies in r²SCAN, set against HSE06's band edges, this is its stable charge for Fermi levels from 0 to 0.47 eV above the valence-band top, in a gap of 1.09 eV.", "The aim was to relax it in r²SCAN in supercells of 64 and 216 sites, and in HSE06 and PBEsol in 64, in a uniform background charge, and to take its force constants from moving the nearby atoms by ±0.02 Å, for its scattering of phonons. The runs have a cutoff of 420 eV and one k-point, away from Γ, but for r²SCAN's relaxation in the small supercell, which has 4 symmetric ones."], "sites_in_the_supercells": {"small": 64, "large": 216}}, "no_result": "Its force constants in r²SCAN, in the small supercell, leave one distortion unstable, but relaxing along that gained under 1 meV. So either its well is too flat for these force constants to resolve, or the single k-point has softened it, and no harmonic scattering rates can be given.", "structure": {"host": {"cell_in_Å": {"r²SCAN": {"a": 5.553}, "HSE06": {"a": 5.546}, "PBEsol": {"a": 5.56}}, "sites_in_r²SCAN": [["Ge", "4a", 0.0, 0.0, 0.0], ["Si", "4c", 0.25, 0.25, 0.25]], "starting_structure": "a calculated one from the Materials Project"}}, "notes": ["VASP prints its BRMIX warning once in a charged cell's first, rough run, since that starts from neutral atoms' density. That one is harmless."], "run_times": ["r²SCAN relaxation in VASP, 2 runs (64 atoms): 569 to 863 s each on 32 vCPUs (AMD EPYC).", "r²SCAN relaxation in VASP, 2 runs (64 atoms): 76 to 169 s each on 16 vCPUs (AMD EPYC, Intel Xeon).", "r²SCAN force constants in VASP, 2 runs (64 atoms): 1,116 to 3,607 s each on 16 vCPUs (Intel Xeon).", "the change in the force constants, and the supercell's stability, 2 runs: 1 to 2 s each on 4 vCPUs (AMD EPYC)."]}